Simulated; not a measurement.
{"formula": "BaWO4", "space_group": "P2_1/m", "property": "orbital make-up of the electronic states", "method": {"name": "r²SCAN, with Löwdin's projections of the states", "program": "our DFT code", "known_error": "In our tests on 61 crystals, our DFT code and VASP agreed within 0.05 eV on a centre and 1 point on a share nine times in ten, but another choice of orbitals often changes a share by 10 to 60% of itself, and typically moves a centre by 0.1 eV, or by 0.3 for an early metal's d and 0.7 for a metal's p."}, "notes": ["Our DFT code projects the states on free atoms' orbitals, made orthogonal by Löwdin's method, and our own script averages over energy, so counts and shares are approximate.", "A shell's centre is the mean energy of the middle 80% of its filled states, over all its element's atoms, and its marks are the means around their 10% and 90% points. Its count includes its share of the bonds, so a formally empty shell has one too.", "What a shell has below the lowest energy that is counted, as in the 2s bands of N, O and F, is left out, so its count can be short.", "Energies are from the valence-band top, and states are counted down to −12 eV, or −17 for Ba 5p. A shell may have gaps between its marks, so its centre is a mean and needn't be a level. Weight in a distant band can pull a mark far out, and the centre too.", "The shares of the highest filled and the lowest empty state are means over any states that are degenerate with them. Those within 0.3 eV can differ, since a flatter band nearby can outweigh that state.", "The rest of the states lies in shells that aren't named, such as most elements' outer s, or in no orbital, as between the atoms. Most metals' empty p shells aren't projected on, so their neighbours' counts and shares take in part of that weight.", "The empty d shell of Ba is projected on for the shares, and not for the counts.", "The d shell of Ba is wide enough to take in part of the neighbours' states, so its weight in the filled states can be too high.", "These states are calculated without spin–orbit coupling, which would split Ba 5p and W 5d.", "The remaining notes are on the crystal's structure and ground state.", "The gap in r²SCAN is typically 20 to 30% too narrow, by our tests."], "structure": {"cell": {"a": 4.336, "b": 5.689, "c": 7.541, "beta": 105.26}, "sites": [["Ba", "2e", 0.3186, 0.25, 0.6908], ["W", "2e", 0.1696, 0.25, 0.1836], ["O", "2a", 0, 0, 0], ["O", "2e", 0.5718, 0.25, 0.167], ["O", "4f", 0.1888, 0.0237, 0.3563]], "relaxed_in": "r²SCAN", "starting_structure": "a calculated one from the Materials Project"}, "values": {"filled_shells": {"Ba 5p": {"electrons_per_atom": 5.9, "centre_eV": -10.41, "lower_mark_eV": -10.6, "upper_mark_eV": -9.0}, "W 5d": {"electrons_per_atom": 3.1, "centre_eV": -4.36, "lower_mark_eV": -5.5, "upper_mark_eV": -3.1}, "O 2p": {"electrons_per_atom": 4.9, "centre_eV": -2.54, "lower_mark_eV": -5.1, "upper_mark_eV": -0.8}}, "shares_within_0.3_eV_of_the_valence_band_top_percent": {"O 2p": 97, "Ba 5d": 1, "the rest": 1}, "shares_within_0.3_eV_of_the_conduction_band_bottom_percent": {"W 5d": 66, "O 2p": 24, "Ba 5d": 5, "the rest": 5}, "shares_of_the_highest_filled_state_percent": {"O 2p": 97, "Ba 5d": 2, "the rest": 1}, "shares_of_the_lowest_empty_state_percent": {"W 5d": 67, "O 2p": 21, "Ba 5d": 9, "the rest": 3}}, "ground_state": {"method": "r²SCAN", "program": "our DFT code", "energy_above_hull_meV_per_atom": 85, "magnetic_order": "none"}, "notes_on_the_results": {"notes": ["The highest energy at which Ba 5p holds most of the states is −10.12 eV, and the next band begins 4.35 eV above that.", "The remaining notes are on the crystal's structure and ground state.", "The crystal lies 85 meV per atom above another structure of this formula, one from the Materials Project in space group I4_1/a."]}, "run_times": {"this_property": ["Our DFT code, r²SCAN single point with density of states, 2 runs (12 atoms, 120 k-points, 1,040-point k-mesh for the density of states): 25 to 33 s each on 16 vCPUs (AMD EPYC).", "Of these, the runs added for the analysis of the shells (methods run: r²SCAN) used 6.7 vCPU-minutes.", "Of these, the runs added for the analysis of the band edges (methods run: r²SCAN) used 8.8 vCPU-minutes.", "A calculation may also rest on runs that weren't added for it."]}}